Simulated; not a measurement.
{"formula": "Sr3Mg2P4", "space_group": "C2/m", "property": "elastic stiffness", "method": {"name": "r²SCAN, from the stresses under strains of about 1% with the atoms relaxed, at 0 K", "program": "dft", "known_error": "In our tests of r²SCAN on semiconductors and insulators without moments, the bulk modulus was typically 6% from the measured one (167 crystals), and the shear modulus 4%, mostly too high (57). The strained cells have tetrahedra with Blöchl's correction."}, "notes": ["The constants are the independent ones, in Voigt's notation, with x along a and y in the plane of a and b.", "The first three moduli are a polycrystal's, as Hill's means of Reuss's and Voigt's bounds, and they give the sound speeds and the Debye temperature. The hydrostatic bulk modulus is a single crystal's, in the limit of zero pressure. The minimum conductivity is Cahill's estimate of what vibrations alone would carry in the same solid fully disordered, at high temperature, and isn't the crystal's.", "An elastically stable crystal can still have unstable vibrations."], "caution": "The crystal's structure or ground state is in some doubt; see the notes after the results.", "values": {"bulk_modulus_GPa": 52.8, "shear_modulus_GPa": 35.6, "young_modulus_GPa": 87.3, "poisson_ratio": 0.22, "elastically_stable": true, "elastic_constants_GPa": {"C11": 115, "C12": 24.0, "C13": 20.0, "C22": 107, "C23": 35.0, "C33": 96.5, "C44": 35.2, "C55": 34.9, "C66": 32.7, "C15": 0.5, "C25": -6.7, "C35": 10.5, "C46": 3.5}, "density_g_per_cm3": 3.27, "hydrostatic_bulk_modulus_GPa": 52.7, "bulk_modulus_bounds_GPa": [52.7, 52.9], "shear_modulus_bounds_GPa": [34.7, 36.5], "universal_anisotropy_index": 0.26, "bulk_over_shear_modulus": 1.48, "young_moduli_along_x_y_z_GPa": [108, 88.4, 79.2], "linear_compressibilities_along_x_y_z_per_TPa": [6.28, 5.53, 7.19], "longitudinal_sound_speed_km_per_s": 5.54, "transverse_sound_speed_km_per_s": 3.3, "mean_sound_speed_km_per_s": 3.65, "debye_temperature_K": 374, "minimum_lattice_thermal_conductivity_W_per_m_K": 0.8}, "structure": {"cell": {"a": 16.018, "b": 4.337, "c": 6.852, "beta": 111.89}, "sites": [["Sr", "2a", 0, 0, 0], ["Sr", "4i", 0.1397, 0, 0.5598], ["Mg", "4i", 0.3249, 0, 0.0229], ["P", "4i", 0.207, 0, 0.1927], ["P", "4i", 0.4893, 0, 0.3266]], "relaxed_in": "r²SCAN", "starting_structure": "a calculated one from the Alexandria database"}, "ground_state": {"method": "r²SCAN", "program": "dft", "energy_above_hull_meV_per_atom": 47, "magnetic_order": "none"}, "notes_on_the_results": {"notes": ["The remaining notes are on the crystal's structure and ground state.", "In r²SCAN, a gap as narrow as this crystal's is often half the real one, or less."]}, "run_times": {"this_property": ["r²SCAN relaxation in a fixed cell for the elastic constants, 8 runs (9 atoms, 2,560 k-points): from 42 s to 95 s (both of those: 5 steps) on 16 vCPUs (AMD EPYC), summing to 8.8 min."]}}